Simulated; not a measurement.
{"formula": "UIrGa5", "space_group": "P4/mmm", "property": "Mössbauer parameters", "of": {"nucleus": "193Ir"}, "method": {"name": "r²SCAN", "program": "dft", "known_error": "These runs use the DFT code's usual PAW data, as the ground state did."}, "notes": ["The hyperfine field rests on the calculated magnetic order, leaves out its orbital and dipolar parts, which can be as large, and isn't given as a value. It has hardly been tested at this nucleus, and may be several times off.", "Spin–orbit coupling is left out, which can move the gradients at and beside U and Ir. In our tests it moved some heavy elements' by next to nothing, and Bi's in Bi₂Se₃ by over half.", "The gradients are those of the magnetic state, whose order, uneven filling of the orbitals or slight distortion can give a site a gradient or an asymmetry that the structure's symmetry forbids.", "The remaining notes are on the crystal's structure and ground state.", "A partly filled 5f shell has several states in r²SCAN, and a calculation can end in one that is up to 0.1 eV per atom above the lowest, with another gap and another ranking of the magnetic orders. In our tests, r²SCAN's volumes for metals with moments on uranium ran from 4% too small to 7% too large.", "DFT can miss strong correlation in the 5f bands of uranium, so the real states at the Fermi level may be quite different.", "r²SCAN can give a metal moments that are too large, or that the real one lacks, and can choose the wrong order."], "caution": "The crystal's structure or ground state is in some doubt; see the notes after the results.", "structure": {"cell": {"a": 4.323, "c": 6.767}, "sites": [["U", "1a", 0, 0, 0], ["Ir", "1b", 0, 0, 0.5], ["Ga", "1c", 0.5, 0.5, 0], ["Ga", "4i", 0, 0.5, 0.3015]], "relaxed_in": "r²SCAN", "starting_structure": "a measured one from the Crystallography Open Database"}, "values": {"sites": {"Ir": {"isomer_shift_mm_per_s": 0.01, "quadrupole_splitting_mm_per_s": -0.7, "Vzz_1e21_V_per_m2": -4.54, "asymmetry": 0, "Vzz_axis": "along c", "contact_hyperfine_field_T": null}}}, "ground_state": {"method": "r²SCAN", "program": "dft", "energy_above_hull_meV_per_atom": 0, "magnetic_order": "antiferromagnetic"}, "notes_on_the_results": {"notes": ["The parameters are for atoms at rest. Velocities are for the γ ray of 73 keV. The splitting has the sign of eQVzz, for the ground level's tabulated quadrupole moment Q of +751 mb (Stone, IAEA, INDC(NDS)-0833, 2021).", "At Ir the calculation gives a contact hyperfine field of zero.", "By Löwdin's projections in the DFT code, Ir's d orbitals hold 8.05 electrons, and dxy + dx²−y² − (dxz + dyz)/2 − dz² is +0.02, with z along the axis of Vzz. These counts move charge from anions to cations, so they compare only between sites with like neighbours, and to about 0.03 electron. A positive imbalance makes Vzz more positive, but uneven p orbitals, which aren't counted, often outweigh it.", "The isomer shift is against Ir metal, from the density at the nucleus by a straight line that is fitted to the measured shifts of 7 sites. So few sites make the known error itself unsure, and five of them are complex ions, which we calculated in salts of our own choice.", "The remaining notes are on the crystal's structure and ground state.", "The ground state's moments on uranium are the spins alone, without the orbital moments that spin–orbit coupling brings. The real moments on uranium, and their order, may be quite different, and in many such metals they vanish."]}, "run_times": {"this_property": ["r²SCAN single point with electric field gradients (14 atoms, 864 k-points, spin-polarised): 1.9 min on 16 vCPUs (Intel Xeon).", "r²SCAN single point with electric field gradients on a coarser k-mesh as a check (14 atoms, 392 k-points, spin-polarised): 3.2 min on 4 vCPUs (Intel Xeon).", "r²SCAN single point (14 atoms, 392 k-points, spin-polarised): 45 s on 16 vCPUs (AMD EPYC).", "Together these used 55 vCPU-minutes."]}}